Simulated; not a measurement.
{"formula": "C12H14ClN3", "space_group": "P-1", "property": "orbital make-up of the electronic states", "method": {"name": "r²SCAN+rVV10, with Löwdin's projections of the states", "program": "our DFT code", "known_error": "In our tests on 61 crystals, our DFT code and VASP agreed within 0.05 eV on a centre and 1 point on a share nine times in ten, but another choice of orbitals often changes a share by 10 to 60% of itself, and typically moves a centre by 0.1 eV, or by 0.3 for an early metal's d and 0.7 for a metal's p."}, "notes": ["Our DFT code projects the states on free atoms' orbitals, made orthogonal by Löwdin's method, and our own script averages over energy, so counts and shares are approximate.", "A shell's centre is the mean energy of the middle 80% of its filled states, over all its element's atoms, and its marks are the means around their 10% and 90% points. Its count includes its share of the bonds, so a formally empty shell has one too.", "Energies are from the valence-band top, and states are counted down to −12 eV. A shell may have gaps between its marks, so its centre is a mean and needn't be a level. Weight in a distant band can pull a mark far out, and the centre too.", "The shares of the highest filled and the lowest empty state are means over any states that are degenerate with them. Those within 0.3 eV can differ, since a flatter band nearby can outweigh that state.", "The rest of the states lies in shells that aren't named, such as most elements' outer s, or in no orbital, as between the atoms."], "caution": "Some of these results are doubtful; see the notes after them.", "structure": {"cell": {"a": 6.193, "b": 8.099, "c": 11.578, "alpha": 76.26, "beta": 79.25, "gamma": 88.85}, "sites": [["C", "2i", 0.0168, 0.4884, 0.2674], ["C", "2i", 0.0841, 0.4878, 0.1447], ["C", "2i", 0.1162, 0.9677, 0.1222], ["C", "2i", 0.1465, 0.8975, 0.3393], ["C", "2i", 0.1487, 0.4089, 0.3496], ["C", "2i", 0.2732, 0.4068, 0.1058], ["C", "2i", 0.3235, 0.8835, 0.4161], ["C", "2i", 0.341, 0.3312, 0.3109], ["C", "2i", 0.3999, 0.3283, 0.1898], ["C", "2i", 0.4232, 0.8085, 0.1901], ["C", "2i", 0.4591, 0.2743, 0.7236], ["C", "2i", 0.4703, 0.7318, 0.406], ["H", "2i", 0.0145, 0.4477, 0.9193], ["H", "2i", 0.0428, 0.0993, 0.8599], ["H", "2i", 0.0238, 0.7932, 0.3756], ["H", "2i", 0.0611, 1.0176, 0.3363], ["H", "2i", 0.0889, 0.102, 0.1209], ["H", "2i", 0.1019, 0.4132, 0.444], ["H", "2i", 0.2074, 0.9571, 0.0344], ["H", "2i", 0.244, 0.8742, 0.5101], ["H", "2i", 0.323, 0.4057, 0.0111], ["H", "2i", 0.3866, 0.6126, 0.4597], ["H", "2i", 0.3816, 0.2582, 0.5572], ["H", "2i", 0.4246, 1.0002, 0.3858], ["H", "2i", 0.4483, 0.2769, 0.373], ["H", "2i", 0.4787, 0.8041, 0.0963], ["N", "2i", 0.1709, 0.4334, 0.6852], ["N", "2i", 0.2414, 0.8936, 0.2146], ["N", "2i", 0.28, 0.3549, 0.7658], ["Cl", "2i", 0.3598, 0.7726, 0.8567]], "relaxed_in": "r²SCAN+rVV10", "starting_structure": "a measured one from the Crystallography Open Database"}, "values": {"filled_shells": {"C 2p": {"electrons_per_atom": 2.8, "centre_eV": -5.91, "lower_mark_eV": -9.9, "upper_mark_eV": -2.3}, "H 1s": {"electrons_per_atom": 0.7, "centre_eV": -6.35, "lower_mark_eV": -10.2, "upper_mark_eV": -3.7}, "N 2p": {"electrons_per_atom": 3.2, "centre_eV": -4.85, "lower_mark_eV": -9.0, "upper_mark_eV": -0.5}, "Cl 3p": {"electrons_per_atom": 5.1, "centre_eV": -4.34, "lower_mark_eV": -7.6, "upper_mark_eV": -2.6}}, "shares_within_0.3_eV_of_the_valence_band_top_percent": {"C 2p": 50, "N 2p": 39, "H 1s": 5, "Cl 3p": 3, "the rest": 2}, "shares_within_0.3_eV_of_the_conduction_band_bottom_percent": {"C 2p": 46, "N 2p": 46, "H 1s": 3, "Cl 3p": 1, "the rest": 3}, "shares_of_the_highest_filled_state_percent": {"C 2p": 52, "N 2p": 38, "H 1s": 4, "Cl 3p": 3, "the rest": 2}, "shares_of_the_lowest_empty_state_percent": {"N 2p": 47, "C 2p": 46, "H 1s": 2, "Cl 3p": 1, "the rest": 3}}, "ground_state": {"method": "r²SCAN+rVV10", "program": "our DFT code", "energy_above_hull_meV_per_atom": 255, "magnetic_order": "none"}, "notes_on_the_results": {"notes": ["What a shell has below the lowest energy that is counted, as in the 2s bands of N, O and F, is left out, so its count can be short. That limit may run through a band here, so the marks and centres of H 1s may depend on it.", "The remaining notes are on the crystal's structure and ground state.", "Its volume ends 8% smaller than in the measured structure from which it began. The calculation leaves out thermal and zero-point expansion.", "In our tests on crystals of molecules, so narrow a gap in r²SCAN+rVV10 was typically 25 to 40% narrower than HSE06's, which may itself be too narrow."]}, "run_times": {"this_property": ["Our DFT code, r²SCAN+rVV10 single point with density of states (60 atoms, 48 k-points, 315-point k-mesh for the density of states): 2.1 min on 16 vCPUs (Intel Xeon)."]}}